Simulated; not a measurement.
{"formula": "TbAl3Cl12", "space_group": "P3_112", "property": "point defect", "of": {"defect": "Cl vacancy", "site": ["Cl", "6c", 0.0097, 0.1754, 0.5145]}, "method": {"name": "DD-RSH-CAM supercell at one k-point, with the atoms held where r²SCAN+rVV10 left them after a search in PBEsol, and corrected for its size", "program": "VASP 6.6.1, with our DFT code for the band gap and the permittivities, and pydefect 0.10.1 for the correction", "known_error": "Seven anion vacancies' levels were 0.2 eV from measured ones on average."}, "notes": ["Only the nearest neighbours are listed, so longer bonds may be left out.", "The remaining notes are on the crystal's structure and ground state.", "Tb is calculated as trivalent, with its 4f electrons held in the core, so their moment and levels are left out. Its PAW file is pslibrary's, regenerated with an added f projector that was set by agreement with VASP.", "The gap in r²SCAN+rVV10 is usually too narrow, but the 4f levels that are left out, above all Pr's and Tb's, can really lie inside a wide gap, and make the real one narrower still."], "caution": "Some of these results are doubtful; see the notes after them.", "structure": {"cell": {"a": 10.34, "c": 15.33}, "sites": [["Tb", "3a", 0.1691, 0.8309, "1/3"], ["Al", "3b", 0.9281, 0.0719, "5/6"], ["Al", "6c", 0.0299, 0.4423, 0.2654], ["Cl", "6c", 0.0097, 0.1754, 0.5145], ["Cl", "6c", 0.0207, 0.4787, 0.6087], ["Cl", "6c", 0.1577, 0.3384, 0.2845], ["Cl", "6c", 0.1611, 0.504, 0.8044], ["Cl", "6c", 0.2805, 0.1306, 0.3852], ["Cl", "6c", 0.5006, 0.1814, 0.8755]], "relaxed_in": "r²SCAN+rVV10", "starting_structure": "a calculated one from the Materials Project"}, "values": {"host_band_gap_eV": 8.14, "stable_charges": [1, -1], "further_charges_may_be_stable": true, "transition_levels": [{"charges": "+1/-1", "above_valence_band_eV": 5.27, "below_conduction_band_eV": 2.87}]}, "ground_state": {"method": "r²SCAN+rVV10", "program": "our DFT code", "energy_above_hull_meV_per_atom": 39, "magnetic_order_without_4f_moments": "none"}, "notes_on_the_results": {"notes": ["Charges from +1 to −1 were calculated, in a supercell of 48 atoms whose images lie 10.3 Å apart. There, at one mean-value k-point, away from Γ, VASP relaxed eight defect structures with PBEsol, and then, with r²SCAN+rVV10, the best at each charge that the defect held. A relaxation stops, often at its first step in the second functional, once it is predicted to gain under 4 meV more in the first or 8 meV in the second, and that gain is counted. One that runs out of steps may have up to 50 meV left. The size correction (after Kumagai and Oba) uses a static permittivity taken as 3.9. In our DFT code's perturbation theory with r²SCAN a polar vibration is too near zero in frequency to fix the permittivity, and that vibration is taken as real and very soft. Of two sites it is on the one that is lowest at a charge of +1, by 0.19 eV in PBEsol. Its other charges were started only there, and on another site its levels may differ. Of the six sites that Cl has, only three were calculated.", "VASP then ran DD-RSH-CAM on three of the defect's structures and on the perfect cell, with the atoms held. Those are the states that were stable in r²SCAN or might become so, and the hybrid hasn't tested any other charge. The valence-band top is the perfect cell's highest level, moved by r²SCAN's step from its k-point to the true top, and the gap of 8.1 eV is DD-RSH-CAM's by our DFT code. The 4f electrons of Tb are held in the core, so any band edge, level or trapping that they would bring is left out. DD-RSH-CAM's share of exact exchange falls from 100% at short range to 40% at long range, which is the inverse of the crystal's electronic permittivity, and is half way between at 0.4 Å.", "As the Fermi level rises through the gap, the defect's charge goes from +1 to −1. (+1/−1) lies 5.27 eV above the valence-band top and 2.87 eV below the conduction-band bottom. It takes more than one electron at once, but there the charge 0 lies 0.02 eV higher, so near that a negative U isn't shown.", "Counting from the valence-band top, the study from r²SCAN+rVV10's energies, in HSE06's gap of 5.6 eV, has (+1/0) at 3.59 eV; (0/−1) at 3.82 eV. That puts (+1/0) 2.06 eV and (0/−1) 1.83 eV below HSE06's conduction-band bottom.", "At a charge of +1, one Al atom nearby moves 1.5 Å away from the site, and then has 4 Cl at 2.11 to 2.26 Å. At a charge of −1, its nearest Al (at first 2.14 Å away) moves about 0.7 Å inwards.", "It didn't settle on every site, so a lower one may have been missed."]}, "run_times": {"this_property": ["Our DFT code, r²SCAN DFPT permittivity and Born charges with their ground state (48 atoms, 12 k-points): 7.8 min on 16 vCPUs (Intel Xeon).", "Our DFT code, RPA@r²SCAN dielectric matrix at one q-point with its ground state (48 atoms, 1 k-point, 5,921 empty bands, 100 eV screening cutoff): 14 min on 16 vCPUs (Intel Xeon).", "Our DFT code, DD-RSH-CAM single point (48 atoms, 3 k-points): 3.3 min on 32 vCPUs (Intel Xeon).", "Our DFT code, r²SCAN single point (48 atoms, 12 k-points): 48 s on 4 vCPUs (Intel Xeon).", "Our DFT code, r²SCAN single point (48 atoms, 48 k-points): 20 s on 16 vCPUs (AMD EPYC).", "Our DFT code, r²SCAN single point with band energies, 3 runs (48 atoms): from 19 s (12 k-points, bands at 3 k-points) to 34 s (18 k-points, bands at 4 k-points) on 16 vCPUs (Intel Xeon), summing to 84 s.", "Our DFT code, HSE06 single point (48 atoms, 3 k-points): 2.3 min on 32 vCPUs (Intel Xeon).", "Our DFT code, r²SCAN DFPT Γ-point phonons, permittivity and Born charges with their ground state (48 atoms, 12 k-points): 76 min on 16 vCPUs (Intel Xeon).", "pydefect, finite-size charge corrections, 9 runs: 2 to 3 s each on 4 vCPUs, summing to 21 s.", "Its runs, timed or not, include those on the perfect crystal, and the semilocal search for the defect's structures."]}}